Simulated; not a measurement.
{"formula": "Sr6As2PS", "space_group": "P2_1/c", "property": "band gap", "method": {"name": "HSE06, without phonons or spin–orbit coupling", "program": "dft", "known_error": "In our tests HSE06 left no gap in two magnets that are measured to have one of about 1 eV or more."}, "notes": ["The calculation keeps the crystal's symmetry, so it could miss a gap that needs orbitals or charges to order, or atoms to pair."], "caution": "The crystal's structure or ground state is in some doubt; see the notes after the results.", "structure": {"cell": {"a": 7.378, "b": 8.211, "c": 13.035, "beta": 123.99}, "sites": [["Sr", "4e", 0.1005, 0.0622, 0.2495], ["Sr", "4e", 0.2528, 0.6902, 0.0735], ["Sr", "4e", 0.3942, 0.1857, 0.0739], ["As", "4e", 0.2918, 0.0953, 0.749], ["P", "2a", 0, 0, 0], ["S", "2d", 0.5, 0, 0.5]], "relaxed_in": "r²SCAN+rVV10", "starting_structure": "a calculated one from the Alexandria database"}, "values": {"band_gap_eV": 0.0}, "ground_state": {"method": "r²SCAN+rVV10", "program": "dft", "energy_above_hull_meV_per_atom": 97, "band_gap_eV": 0.0, "magnetic_order": "ferromagnetic", "kind_of_order_is_decided_in_this_method": false}, "notes_on_the_results": {"notes": ["The valence and conduction bands overlap, by at least 0.36 eV.", "Neither spin has a gap at the Fermi level in HSE06.", "The remaining notes are on the crystal's structure and ground state.", "The magnetic order is undecided, since a rougher run with opposed spins, which are slight within the atomic spheres, ended near or below parallel spins and wasn't followed up. DFT often gives a metal weak moments that the real one lacks, so this one's may not be real."]}, "run_times": {"this_property": ["HSE06 single point with band energies (20 atoms, 24 k-points, bands at 9 k-points, spin-polarised): 72 s on 32 vCPUs (AMD EPYC)."]}}